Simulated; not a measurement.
{"formula": "NaBr11", "space_group": "P-1", "property": "refractive index and optical absorption", "method": {"name": "r²SCAN+rVV10 by independent particles, moved to HSE06's gap, without excitons, local fields, phonons or spin–orbit coupling", "program": "dft", "known_error": "In our tests on 54 crystals with direct gaps over 1.2 eV, it missed the refractive index measured below the gap by 3% on average, while Abbe numbers were about a quarter too high, and absorption near the edge was often only half the measured."}, "notes": ["Local fields, which are strong in a molecule or a molecular ion, would lower the index most along its bonds, and can halve the birefringence.", "The onsets share the error of HSE06's gap. In our tests on 150 semiconductors to which it gave 1 to 4 eV, HSE06 missed the measured gap by 0.3 eV on average, and was up to about 1 eV too narrow in ionic ones.", "Coordinates of k are in the reciprocal axes of the conventional cell.", "The remaining notes are on the crystal's structure and ground state.", "The gap of a halide in r²SCAN+rVV10 is typically 25 to 35% too narrow, by our tests."], "structure": {"cell": {"a": 6.993, "b": 7.003, "c": 8.521, "alpha": 72.12, "beta": 74.46, "gamma": 78.12}, "sites": [["Na", "1a", 0, 0, 0], ["Br", "1h", 0.5, 0.5, 0.5], ["Br", "2i", 0.0432, 0.7527, 0.3322], ["Br", "2i", 0.0706, 0.6298, 0.8822], ["Br", "2i", 0.2446, 0.9814, 0.6055], ["Br", "2i", 0.3499, 0.487, 0.2632], ["Br", "2i", 0.4409, 0.9963, 0.8824]], "relaxed_in": "r²SCAN+rVV10", "starting_structure": "a guess, made by putting other elements into another crystal's structure, and relaxing or resizing it with learned potentials"}, "values": {"refractive_index_at_long_wavelengths": 2.36, "electronic_permittivity": 5.58, "refractive_index_at_589_nm": 2.63, "refractive_index_at_589_nm_by_polarisation": {"at 43° from b": 2.34, "at 21° from c": 2.66, "at 42° from a": 2.87}, "birefringence_at_long_wavelengths": 0.445, "birefringence_at_589_nm": 0.538, "abbe_number": 5.6, "onset_of_direct_absorption_at_1_per_μm_eV": 2.82, "onset_above_band_gap_eV": 0.2, "onset_of_direct_absorption_at_10_per_μm_eV": 3.1, "direct_absorption_at_589_nm_per_μm": 0, "efficiency_of_an_ideal_solar_cell_0.5_μm_thick_by_direct_absorption_percent": 6.3}, "ground_state": {"method": "r²SCAN+rVV10", "program": "dft", "energy_above_hull_meV_per_atom": 8, "magnetic_order": "none"}, "notes_on_the_results": {"notes": ["Every transition is moved up by 0.80 eV, which makes the least direct gap 2.76 eV, as in HSE06. The band gap in HSE06 is 2.62 eV, and without phonons nothing is absorbed between the two.", "The transition across r²SCAN+rVV10's least direct gap, at a point near k = (−0.37, 0.15, 0.32), is weak: its Kane energy 2|p|²/m is 0.14 eV, as a mean over polarisations. The first transition at that point whose mean Kane energy is 1 eV or more lies 0.79 eV higher.", "Some polarisation reaches 1 per μm at 2.76 eV, and at 3.09 eV all of them do, a spread of 0.32 eV. The first polarisation lies at 30° from a and the last at 28° from c, 73° apart.", "Up to 10 eV, the mean ε₂, smoothed by 0.1 eV, has peaks of 15 at 3.7 eV, 11 at 4.4 eV and 1.8 at 7.9 eV.", "Sunlight (AM1.5G) offers 4.8 mA/cm² above the band gap of 2.62 eV, of which a film 500 nm thick on a mirror, with no reflection at its front, absorbs 3.0 by direct transitions. With only the radiative loss of a perfect absorber with that gap, a film's efficiency would be 6.3%.", "The remaining notes are on the crystal's structure and ground state.", "The crystal's relaxation began in space group P1 with 12 atoms in the primitive cell, and ended within 0.03 Å of the higher symmetry of space group P-1."]}, "run_times": {"this_property": ["HSE06 single point with band energies (12 atoms, 32 k-points, bands at 7 k-points): 26 s on 32 vCPUs (AMD EPYC).", "r²SCAN+rVV10 single point with independent-particle optics (12 atoms, 48 k-points, 109 bands, k·p interpolation between the k-points): 32 s on 16 vCPUs (AMD EPYC).", "r²SCAN+rVV10 single point with independent-particle optics (12 atoms, 48 k-points, 1 k-point for the optics, 24 empty bands): 21 s on 16 vCPUs (AMD EPYC).", "Together these used 28 vCPU-minutes."]}}